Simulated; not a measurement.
{"formula": "CrTi2Se4", "space_group": "C2/m", "property": "orbital make-up of the electronic states", "method": {"name": "r²SCAN, with Löwdin's projections of the states", "program": "our DFT code", "known_error": "In our tests on 61 crystals, our DFT code and VASP agreed within 0.05 eV on a centre and 1 point on a share nine times in ten, but another choice of orbitals often changes a share by 10 to 60% of itself, and typically moves a centre by 0.1 eV, or by 0.3 for an early metal's d and 0.7 for a metal's p."}, "notes": ["Our DFT code projects the states on free atoms' orbitals, made orthogonal by Löwdin's method, and our own script averages over energy, so counts and shares are approximate.", "A shell's centre is the mean energy of the middle 80% of its filled states, over all its element's atoms, and its marks are the means around their 10% and 90% points. Its count includes its share of the bonds, so a formally empty shell has one too.", "Energies are from the Fermi level, and states are counted down to −17 eV. A shell may have gaps between its marks, so its centre is a mean and needn't be a level. Weight in a distant band can pull a mark far out, and the centre too.", "Densities of states are of both spins, and are converged to about 5%, except beside narrow peaks and in dips. Those at the Fermi level are averaged over about 0.1 eV, so beside a steep edge they take in its tail.", "The rest of the states lies in shells that aren't named, such as most elements' outer s, or in no orbital, as between the atoms. Most metals' empty p shells aren't projected on, so their neighbours' counts and shares take in part of that weight.", "These states are calculated without spin–orbit coupling, which would split Se 4p.", "The remaining notes are on the crystal's structure and ground state.", "Without a U, r²SCAN can turn an insulating sulfide or selenide with moments into a metal, as r²SCAN did GaV₄S₈ in our tests, though most such metals had no gap in HSE06 either.", "r²SCAN can give a metal moments that are too large, or that the real one lacks, and can choose the wrong order."], "structure": {"cell": {"a": 13.482, "b": 3.613, "c": 6.483, "beta": 115.59}, "sites": [["Cr", "2a", 0, 0, 0], ["Ti", "4i", 0.259, 0, 0.2977], ["Se", "4i", 0.1144, 0, 0.4526], ["Se", "4i", 0.3643, 0, 0.0195]], "relaxed_in": "r²SCAN", "starting_structure": "a calculated one from the Materials Project"}, "values": {"filled_shells": {"Cr 3d": {"electrons_per_atom": 4.8, "centre_eV": -2.51, "lower_mark_eV": -4.8, "upper_mark_eV": -0.9}, "Ti 3d": {"electrons_per_atom": 2.8, "centre_eV": -2.44, "lower_mark_eV": -6.6, "upper_mark_eV": -0.3}, "Se 4p": {"electrons_per_atom": 4.6, "centre_eV": -3.83, "lower_mark_eV": -5.6, "upper_mark_eV": -2.2}}, "states_at_the_fermi_level_per_eV_per_atom": 0.24, "mean_states_per_eV_per_atom_in_ranges_from_the_fermi_level": {"−1.5 to 0 eV": 0.34, "−0.3 to 0 eV": 0.41, "0 to 0.3 eV": 0.33, "0 to 1.5 eV": 0.7}, "shares_at_the_fermi_level_percent": {"Ti 3d": 66, "Cr 3d": 16, "Se 4p": 13, "the rest": 5}, "states_at_the_fermi_level_per_eV_per_atom_of_its_element": {"Cr 3d": 0.26, "Ti 3d": 0.56, "Se 4p": 0.057}}, "ground_state": {"method": "r²SCAN", "program": "our DFT code", "energy_above_hull_meV_per_atom": 0, "magnetic_order": "ferromagnetic"}, "notes_on_the_results": {"notes": ["Within 1.5 eV of the Fermi level the density of states, per eV and atom and averaged over about 0.1 eV, is highest (0.93) at +0.70 eV. Within 1.5 eV of the Fermi level it is lowest (0.054) at −1.15 eV."]}, "run_times": {"this_property": ["Our DFT code, r²SCAN single point with density of states (7 atoms, 600 k-points, 3,971-point k-mesh for the density of states, spin-polarised): 91 s on 16 vCPUs (AMD EPYC)."]}}